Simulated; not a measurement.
{"film": "amorphous InGaZnO₄ of low density (5.53 g/cm³)", "defect": "one added H", "method": "Plane-wave PAW DFT in VASP 6.6.1, with the potentials In_d, Ga_d_GW, Zn, O and H, at 450 eV, in a periodic amorphous cell of about 72 metal atoms, made self-consistent at the one k-point (¼, ¼, ¼). Each run begins with a rough one in PBEsol, which in a charged cell gives a BRMIX warning, as it starts from neutral atoms. Every run is a single point at a structure that r²SCAN relaxed in our DFT code, in a cell that a learned potential had quenched. A defect's structure is a minimum from a search about one site. It needn't be the lowest there, nor its charge the stable one. The cell has one defect for about 100 O, and a uniform background cancels any charge. Its O are matched to the perfect film's by the least movement, which also names any vacant site, and a distance from the defect is from the nearest of that site and its H. r²SCAN and LAK are meta-GGAs, and HSE06 is a screened hybrid. A shift is a core electron's binding energy, as XPS sees it, less its element's mean in the perfect cell. An initial-state shift has no hole, and is that of the depth of r²SCAN's 1s level, for the metals too. A shift with the hole comes from the cost in total energy of taking an electron from one atom's O 1s, In 3d, Ga 2p or Zn 2p shell and out of the cell, while the valence electrons relax, without spin, and the atoms and the other core electrons are held. That cost less the 1s level's depth is set against its mean over eight O, or two atoms of that metal, drawn at random from the perfect cell, and the difference is added to the initial-state shift. A defect's cell is aligned with the perfect one on the levels of the half of the atoms that lie furthest from the defect. The atoms described are any hydroxyl's O, the nearest metal to any H on metal and, where electrons are trapped, the nearby metal or pair of metals whose spheres gain most s electrons in r²SCAN. Beside an H, those must also match the metals that hold the electrons in our DFT code. If that leaves no O or no metal, the most changed one is added, which is that within 4 Å whose 1s level the defect moves most, up or down. In, Ga and Zn count as bonded to O within 2.65, 2.35 and 2.5 Å, and to H within 2.45, 2.2 and 2.25, and H to O within 1.3.", "film's_making": "The film is modelled by 8 cubic, periodic and stoichiometric cells of 168 atoms, with no surface and no hydrogen of their own. A learned potential cooled each from a melt, at 10 K/ps from 1,900 to 700 K, in a swollen box that it then released, which left it less dense, with wider voids. r²SCAN relaxed the cells to zero pressure, though a cube keeps a shear stress of about 1 GPa, and aged them: it put a vacancy (neutral, and +2) or a proton at each O, or a hydride beside each metal atom, relaxed, undid that and relaxed again, and kept any form that was over 0.04 eV lower with no O–O or metal–metal bond. A wider search can still find lower ones. A sputtered or ALD film isn't made so, and its structure may differ.", "known_errors": "An initial-state shift can have the wrong sign beside a defect: in our first 450 or so defects, r²SCAN's hole added 0.4 to 1.0 eV at a hydroxyl, and took 0.3 to 1.0 eV from a metal with trapped electrons, 0.2 ± 0.1 from a hydride's metal and 0.1 ± 0.2 from an O beside a vacancy. Beside a charged defect that was alone, with no free carriers, the shifts would be roughly 0.2 eV higher for each positive charge and lower for each negative one, which can be 100% of them, and that isn't added. The few drawn atoms leave the zero of the shifts with a hole unsure by about 0.04 eV, or 8% of a shift of 0.5 eV. In five defects' cells, a cutoff of 600 eV or four k-points moved r²SCAN's shifts by at most 0.01 eV, or 2% of their mean size. Between gases, such shifts were within about 5% of those of PySCF with all electrons, though each metal had only two or three gases. No larger cell was tried, and no second code has repeated a film.", "lab_check": "Against hydroxyls' measured O 1s shifts in eight crystalline hydroxides and oxyhydroxides, r²SCAN's were 14% (0.16 eV) off on average, mostly too small, which passes our bar of 25%. LAK's and HSE06's were 12% off. In amorphous InGaZnO₄, ZnGa₂O₄ and ZnAl₂O₄, seven separations of O 1s from a metal's line, less the same in that metal's own oxide, were 92% (0.23 eV) off in r²SCAN, which misses that bar, though the sources themselves scatter by 0.1 to 0.3 eV. The shifts of metal–metal bonds in GaSe and InSe had the right sign and were 33% too small, but are too few for a test. No shift at a vacancy or a hydride was checked.", "series": "XPS shifts: added H atoms in amorphous InGaZnO₄ of low density (5.53 g/cm³)", "cell": {"name": "cell 1, site 145", "atoms_with_no_defect": "In24 Ga24 Zn24 O96", "side_Å": 13.11, "film's_density_g/cm³": 5.53}, "charge": "+1", "hydrogen_is": "a hydroxyl", "atoms_within_4_Å_of_the_defect_or_described_below,_by_their_numbers_in_this_cell,_xyz_in_Å": "H 168: 0.00 0.00 0.00; O 145: -0.18 0.63 0.71; O 163: -0.89 1.65 -1.57; In 8: 1.86 1.31 1.28; Ga 28: -1.65 2.04 0.15; O 90: 2.75 -0.11 -0.07; In 3: -0.86 0.31 2.85; Ga 44: -1.80 0.35 -2.39; O 80: 1.18 0.09 2.96; O 141: -0.81 -1.03 -3.04; O 91: -2.04 1.79 1.97; O 121: 1.80 2.81 -0.32; Zn 53: 2.83 -0.65 -2.00; O 165: -3.30 -0.31 -1.44; Zn 48: 2.44 2.17 -2.04; O 134: -2.80 -2.59 0.57; O 148: -1.13 3.83 -0.18", "about_this_form": ["The film doesn't go back once this defect is undone, so its changes include a lasting rearrangement."], "atoms": [{"line": "O 1s of atom 145", "is": "a hydroxyl's O", "neighbours_(and_how_many_O_each_metal_has)": "Ga at 2.12 Å (5 O), In at 2.23 Å (6 O), In at 2.27 Å (5 O); H at 0.964 Å", "from_the_defect_Å": 0.96, "in_the_perfect_film": "Ga at 1.90 Å (5 O), In at 2.25 Å (6 O), In at 2.25 Å (6 O), In at 2.32 Å (5 O)", "moved_from_there_Å": 1.99, "initial-state_shift_in_r²SCAN_eV": 0.65, "of_which_the_change_from_the_perfect_film_eV": 1.05, "shift_with_the_hole_eV": {"r²SCAN": 1.53, "LAK": 1.65, "HSE06": 1.55}}, {"line": "Ga 2p of atom 44", "is": "the most changed metal within 4 Å", "neighbours": "O at 1.79, 1.82, 1.88 and 1.90 Å; nearest metal In at 2.96 Å", "from_the_defect_Å": 3.01, "in_the_perfect_film": "O at 1.80, 1.81, 1.90 and 1.90 Å; nearest metal In at 2.98 Å", "moved_from_there_Å": 0.3, "initial-state_shift_in_r²SCAN_eV": -0.09, "of_which_the_change_from_the_perfect_film_eV": -0.41, "shift_with_the_hole_eV": {"r²SCAN": -0.13, "LAK": -0.1, "HSE06": -0.11}}], "other_atoms_within_4_Å": {"columns": "the atom (and its neighbours), its distance from the defect in Å, its initial-state shift in r²SCAN, and the change in that from the perfect film, in eV", "rows": ["O 163 (Ga2Zn) 2.44 -0.54 -0.70", "In 8 (6 O) 2.62 -0.16 -0.21", "Ga 28 (5 O) 2.63 -0.35 0.01", "O 90 (InGaZn) 2.75 0.05 0.18", "In 3 (5 O) 2.99 0.14 0.00", "O 80 (In2Zn) 3.18 -0.42 -0.27", "O 141 (In2Ga) 3.31 0.27 -0.03", "O 91 (InGaZn) 3.35 -0.40 -0.01", "O 121 (InZn2, was In2Zn2) 3.35 -0.22 -0.03", "Zn 53 (4 O) 3.52 0.19 0.40", "O 165 (InGa2Zn) 3.62 0.27 -0.48", "Zn 48 (4 O) 3.85 -0.10 -0.06", "O 134 (Ga3) 3.86 -0.18 -0.02", "O 148 (InGaZn, was InGaZn2) 3.99 -0.20 0.02"]}, "initial-state_shifts_in_r²SCAN_of_the_cell's_95_O_other_than_a_hydroxyl's": {"mean_change_from_the_perfect_film_of_the_9_within_4_Å_eV": -0.15, "greatest_eV": {"here": 0.97, "at_the_same_sites_in_the_perfect_film": 1.17}, "number_over_+0.8_eV": {"here": 1, "at_the_same_sites_in_the_perfect_film": 2}}, "rough_addition_to_the_shifts_beside_the_defect_if_it_were_alone,_with_no_background_or_free_carriers,_as_a_point_charge_in_the_film's_calculated_static_permittivity_eV": 0.23, "mean_seconds_for_one_hole_on_16_vCPUs,_with_the_last_two_starting_from_r²SCAN's_orbitals": {"the start in PBEsol": 280, "r²SCAN": 436, "LAK": 585, "HSE06": 3017}, "run_times": ["r²SCAN ground state, with core levels and field gradients, in VASP, 2 runs (168 to 169 atoms): 665 to 1,008 s each on 16 vCPUs (AMD EPYC, Intel Xeon).", "single points with a core hole in r²SCAN, then LAK, then HSE06, in VASP, 2 runs (169 atoms): 3,223 to 5,414 s each on 16 vCPUs (AMD EPYC).", "LAK ground state, with core levels and field gradients, in VASP (169 atoms): 977 s on 16 vCPUs (Intel Xeon).", "HSE06 ground state, with core levels and field gradients, in VASP (169 atoms): 2,749 s on 16 vCPUs (Intel Xeon)."]}